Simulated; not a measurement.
{"material": "amorphous SiO₂/largely crystalline HfO₂ with an oxide layer of 75% Eu and 25% Ga", "family": "dipole layers between amorphous silica and largely crystalline hafnia", "design": {"dopant": "Ga", "codopant": "Eu", "share": 75}, "added_cations_1e14_per_cm2": {"Eu": 5.44, "Ga": 1.81}, "method": "Learned potentials made this structure. NEP89 quenched the two films, and PET-MAD relaxed them, and then, with every mass set to 25 u, melted the middle of the stack at 5000 K, held it at 3200 K for 4.5 ps, cooled it to 1400 K in 9 ps and then to 100 K, and relaxed it. r²SCAN in VASP at 420 eV (PAW, Γ point, dipole correction) then relaxed it for up to 12 steps, towards 0.12 eV/Å. Atoms tagged 0 stayed where the potentials put them, and those tagged 2 moved as one body. A threshold shift is the vacuum step of a blank, which is the same stack with a layer of HfO₂, less this stack's. The learned potential is poor for open 4f shells, so it melted Y in place of Eu, and only the DFT relaxation tells the two apart. There Eu is trivalent, with its 4f electrons held in the core, so their levels are left out of the gap. Our DFT code has no PAW file of Eu, Gd or Yb with 4f in the core, so VASP calculated these cells. The undoped ones are our DFT code's.", "check_against_measurements": "This method missed its check: for six elements, differences between mean shifts were 0.32 V off, where 0.25 was allowed and predicting no change gives 0.44. That supports a large change's direction, and not its size. The other quantities are unchecked. No measured shift was compared for Eu. No measured shift was compared for Ga.", "limits": "There is no silicon channel, gate metal or fixed charge, and the layer was put at the interface by hand. The potentials have no explicit long-range electrostatics. PET-MAD's energies favour large dipoles more than r²SCAN's do, so it probably exaggerates differences between layers. The slab's free faces can set its gap. The melt's height is fixed by an assumed volume for each oxide, which the added thickness mostly repeats.", "note": "This is one small glass. Its step scatters from glass to glass by 0.6 to 1.2 V, depending on the layer, so only the mean of many is a prediction. A state's shares are of its weight inside VASP's PAW spheres, and another division would give other shares.", "zero_of_the_shifts": "The blank only adds HfO₂ to HfO₂, which should shift nothing, yet its vacuum step lies 0.26 ± 0.05 V from that of the stack with no layer, for an unknown cause. So the zero of these shifts is unsure by about that much, and those from the blank were mostly more negative than the measured ones.", "threshold_shift_of_all_cells_V": {"mean": -0.338, "standard_error": 0.074, "cells": 128, "mean_from_the_stack_with_no_layer": -0.073}, "r2SCAN": {"vacuum_step_hafnia_less_silica_eV": -0.638, "slab_gap_eV": 4.25, "highest_filled_state_shares": {"Si": 0.0, "O": 0.93, "Hf": 0.06, "Eu": 0.02, "Ga": 0.0}, "lowest_empty_state_shares": {"Si": 0.04, "O": 0.34, "Hf": 0.33, "Eu": 0.16, "Ga": 0.13}, "threshold_shift_V": -1.279, "largest_force_left_eV_per_angstrom": 0.166, "dopants": {"Eu": {"effective_coordination_number": 5.52, "oxygen_bond_angstrom": 2.291, "share_of_its_oxygens_on_Si": 0.52, "share_of_its_oxygens_on_Hf": 0.59}, "Ga": {"effective_coordination_number": 4.39, "oxygen_bond_angstrom": 1.903, "share_of_its_oxygens_on_Si": 0.56, "share_of_its_oxygens_on_Hf": 0.56}}, "Si_O_Si_bridges": 40, "oxygens_on_one_Si": 16, "O_O_bonds": 0}, "structure_from_the_learned_potentials": {"cell_angstrom": [10.5, 10.5, 29.0], "elements": "Si Si O O Si O Si O O O O O Si O O O Si O O O O Si O O Si O O O O O Si O O O O O O Si O O Si O O O Si O O O O O O Si O Si O O O Si O Si Si O Si Si Si Si Si O Si O Si O O O O Hf O Hf O O Hf O O Hf Hf Hf O Hf Hf O Hf O O O O O O O O Hf Hf O O O Hf Hf O Hf O O O O O Hf O O Hf Hf O O O Hf O O O O O Hf O O O Hf Hf O O O O Hf Hf Hf O O O O O Eu Ga O Eu O O O O O O Eu O O Ga Eu O O Eu Eu", "tags": "11101100101010010100111100111001100011101110011100100000011110100000011022212222111112112111122221212221221222112112221111211121112221221121212111111111111111111111", "positions_angstrom": [[9.678, 7.05, 11.48], [1.04, 6.217, 15.723], [9.621, 7.621, 9.977], [8.092, 8.083, 7.752], [0.069, 2.156, 8.93], [9.418, 8.086, 12.654], [3.524, 4.917, 7.777], [3.116, 3.634, 6.833], [2.287, 9.188, 13.566], [4.098, 6.416, 5.286], [4.047, 3.308, 11.601], [0.769, 2.7, 5.856], [1.827, 0.227, 13.697], [2.774, 8.664, 6.256], [2.64, 6.227, 7.418], [7.701, 1.774, 9.658], [5.498, 5.743, 5.918], [0.188, 2.45, 10.567], [1.29, 6.825, 5.33], [4.812, 10.078, 5.85], [5.237, 9.591, 10.224], [4.329, 4.696, 10.768], [0.5, 6.225, 11.907], [3.358, 0.815, 10.799], [6.309, 0.128, 6.044], [5.06, 5.32, 7.424], [6.883, 9.299, 12.344], [3.686, 5.93, 11.552], [3.551, 4.536, 9.337], [6.863, 2.955, 7.487], [2.055, 2.389, 6.813], [5.128, 1.654, 9.223], [4.923, 8.916, 14.216], [10.346, 6.828, 7.671], [1.585, 2.335, 8.371], [8.13, 5.674, 8.765], [0.48, 0.506, 12.816], [8.606, 0.48, 10.004], [5.282, 1.232, 12.678], [6.619, 6.899, 5.862], [10.222, 1.719, 11.972], [9.91, 0.64, 9.026], [6.661, 7.374, 10.385], [3.594, 10.123, 8.285], [2.75, 7.057, 6.025], [8.45, 5.808, 11.441], [5.995, 4.844, 10.485], [7.81, 9.624, 9.904], [6.418, 1.572, 5.285], [9.166, 7.465, 5.43], [8.964, 0.714, 11.59], [3.431, 10.082, 6.678], [10.021, 4.987, 5.919], [7.791, 7.989, 6.144], [2.642, 0.963, 6.315], [6.151, 4.342, 5.31], [6.517, 0.387, 7.629], [5.606, 7.539, 14.701], [1.681, 0.486, 15.329], [4.322, 0.267, 9.597], [3.905, 1.759, 12.038], [9.66, 3.036, 7.84], [7.234, 5.861, 10.239], [9.029, 7.041, 8.591], [10.364, 6.546, 6.06], [6.956, 3.012, 5.854], [6.589, 1.735, 8.514], [8.534, 3.008, 5.458], [9.867, 3.431, 6.265], [2.466, 7.043, 15.48], [6.611, 8.957, 10.806], [7.341, 9.453, 5.591], [5.988, 7.44, 23.709], [8.38, 9.189, 21.702], [3.18, 0.439, 23.657], [5.653, 3.831, 18.183], [5.659, 2.19, 21.898], [9.797, 0.436, 22.187], [5.987, 0.44, 23.71], [3.131, 9.19, 21.7], [3.148, 2.244, 16.047], [4.035, 2.458, 17.856], [1.973, 7.42, 19.505], [2.997, 2.166, 19.593], [3.048, 5.689, 19.58], [7.132, 9.189, 23.287], [4.309, 0.679, 15.571], [8.257, 2.09, 19.601], [4.546, 7.44, 22.183], [1.876, 3.971, 19.48], [2.868, 9.418, 19.482], [9.405, 1.844, 17.928], [7.169, 0.466, 19.092], [5.659, 5.689, 21.897], [3.13, 2.191, 21.7], [0.738, 0.436, 23.713], [3.13, 5.693, 21.7], [9.523, 3.923, 20.008], [8.428, 3.94, 23.661], [8.124, 5.7, 19.623], [1.884, 5.687, 23.288], [5.987, 3.941, 23.711], [0.408, 9.188, 21.9], [7.067, 8.959, 17.588], [7.133, 5.689, 23.288], [1.883, 2.187, 23.287], [9.543, 7.423, 20.061], [7.132, 2.188, 23.288], [0.738, 3.938, 23.715], [3.179, 3.939, 23.656], [4.193, 9.102, 18.056], [4.456, 7.276, 20.015], [8.38, 2.19, 21.703], [8.243, 6.323, 16.232], [7.028, 3.904, 19.621], [3.18, 7.44, 23.659], [9.796, 7.437, 22.188], [4.547, 3.94, 22.183], [4.124, 0.477, 20.108], [1.032, 5.362, 14.361], [6.795, 2.376, 17.381], [5.593, 7.606, 18.289], [0.408, 5.687, 21.901], [7.033, 0.224, 15.001], [5.014, 7.441, 16.266], [1.728, 0.631, 19.172], [0.407, 2.188, 21.903], [7.644, 0.462, 16.921], [9.606, 9.479, 18.141], [4.412, 3.937, 19.987], [0.74, 7.437, 23.712], [1.884, 9.186, 23.287], [9.796, 3.937, 22.188], [9.395, 0.145, 15.836], [8.429, 7.44, 23.662], [8.429, 0.438, 23.66], [9.413, 0.471, 20.215], [8.236, 9.274, 19.575], [4.547, 0.441, 22.185], [0.386, 0.419, 17.196], [5.658, 9.19, 21.897], [1.407, 2.3, 17.062], [8.38, 5.691, 21.703], [7.068, 7.457, 19.699], [3.758, 4.015, 15.564], [0.252, 7.581, 18.233], [3.938, 5.789, 15.916], [9.823, 2.821, 13.014], [0.183, 3.839, 18.11], [7.216, 7.443, 14.819], [6.761, 5.727, 17.655], [10.195, 7.154, 15.912], [2.78, 1.516, 13.247], [8.602, 4.846, 15.163], [1.626, 9.252, 17.463], [9.674, 4.842, 13.303], [1.302, 5.546, 17.169], [4.202, 5.597, 17.86], [5.442, 0.204, 14.141], [3.279, 9.191, 15.97], [9.304, 5.756, 17.987], [4.696, 6.301, 14.147], [8.586, 9.789, 13.607], [2.476, 6.825, 13.0]]}, "structure_after_r2SCAN": {"cell_angstrom": [10.5, 10.5, 29.0], "elements": "Si Si O O Si O Si O O O O O Si O O O Si O O O O Si O O Si O O O O O Si O O O O O O Si O O Si O O O Si O O O O O O Si O Si O O O Si O Si Si O Si Si Si Si Si O Si O Si O O O O Hf O Hf O O Hf O O Hf Hf Hf O Hf Hf O Hf O O O O O O O O Hf Hf O O O Hf Hf O Hf O O O O O Hf O O Hf Hf O O O Hf O O O O O Hf O O O Hf Hf O O O O Hf Hf Hf O O O O O Eu Ga O Eu O O O O O O Eu O O Ga Eu O O Eu Eu", "tags": "11101100101010010100111100111001100011101110011100100000011110100000011022212222111112112111122221212221221222112112221111211121112221221121212111111111111111111111", "positions_angstrom": [[9.739, 6.923, 11.395], [1.183, 6.052, 15.451], [9.599, 7.644, 9.966], [8.092, 8.083, 7.752], [0.066, 2.148, 8.908], [9.609, 7.887, 12.638], [3.524, 4.917, 7.777], [3.116, 3.634, 6.833], [2.488, 9.108, 13.223], [4.098, 6.416, 5.286], [4.085, 3.322, 11.594], [0.769, 2.7, 5.856], [1.976, 0.102, 13.485], [2.774, 8.664, 6.256], [2.64, 6.227, 7.418], [7.721, 1.748, 9.643], [5.498, 5.743, 5.918], [0.154, 2.451, 10.538], [1.29, 6.825, 5.33], [4.812, 10.078, 5.85], [5.205, 9.565, 10.22], [4.39, 4.661, 10.705], [0.556, 6.035, 11.622], [3.335, 0.84, 10.766], [6.309, 0.128, 6.044], [5.06, 5.32, 7.424], [6.934, 9.341, 12.273], [3.843, 5.989, 11.386], [3.558, 4.469, 9.311], [6.863, 2.955, 7.487], [2.055, 2.389, 6.813], [5.137, 1.648, 9.23], [5.038, 8.638, 13.928], [10.346, 6.828, 7.671], [1.585, 2.335, 8.371], [8.13, 5.674, 8.765], [0.674, 0.355, 12.54], [8.62, 0.431, 9.929], [5.359, 1.166, 12.504], [6.619, 6.899, 5.862], [10.3, 1.577, 11.893], [9.92, 0.621, 8.95], [6.652, 7.349, 10.388], [3.594, 10.123, 8.285], [2.75, 7.057, 6.025], [8.457, 5.751, 11.376], [6.038, 4.771, 10.403], [7.774, 9.607, 9.812], [6.418, 1.572, 5.285], [9.166, 7.465, 5.43], [9.047, 0.584, 11.496], [3.431, 10.082, 6.678], [10.021, 4.987, 5.919], [7.791, 7.989, 6.144], [2.642, 0.963, 6.315], [6.151, 4.342, 5.31], [6.517, 0.387, 7.629], [5.791, 7.319, 14.481], [1.765, 0.219, 15.104], [4.315, 0.265, 9.596], [3.97, 1.762, 11.988], [9.66, 3.036, 7.84], [7.232, 5.837, 10.21], [9.029, 7.041, 8.591], [10.364, 6.546, 6.06], [6.956, 3.012, 5.854], [6.589, 1.735, 8.514], [8.534, 3.008, 5.458], [9.867, 3.431, 6.265], [2.62, 6.85, 15.158], [6.606, 8.946, 10.752], [7.341, 9.453, 5.591], [6.103, 7.258, 23.406], [8.495, 9.007, 21.399], [3.295, 0.258, 23.354], [5.778, 3.653, 17.929], [5.774, 2.008, 21.595], [9.912, 0.254, 21.884], [6.102, 0.259, 23.406], [3.246, 9.009, 21.397], [3.28, 2.036, 15.724], [4.175, 2.285, 17.545], [2.168, 7.252, 19.254], [3.137, 2.021, 19.295], [3.196, 5.509, 19.284], [7.247, 9.007, 22.984], [4.436, 0.48, 15.228], [8.357, 1.921, 19.32], [4.661, 7.258, 21.879], [2.017, 3.796, 19.173], [2.98, 9.293, 19.209], [9.524, 1.64, 17.66], [7.29, 0.266, 18.819], [5.774, 5.507, 21.594], [3.245, 2.009, 21.397], [0.853, 0.255, 23.41], [3.245, 5.511, 21.397], [9.623, 3.734, 19.719], [8.543, 3.759, 23.358], [8.23, 5.514, 19.358], [1.999, 5.505, 22.984], [6.102, 3.759, 23.408], [0.524, 9.007, 21.596], [7.247, 8.738, 17.344], [7.248, 5.507, 22.984], [1.998, 2.006, 22.984], [9.661, 7.262, 19.791], [7.248, 2.007, 22.985], [0.853, 3.756, 23.412], [3.294, 3.758, 23.352], [4.364, 8.918, 17.861], [4.637, 6.989, 19.721], [8.495, 2.009, 21.4], [8.372, 6.2, 16.033], [7.136, 3.741, 19.373], [3.295, 7.258, 23.355], [9.911, 7.256, 21.884], [4.662, 3.759, 21.88], [4.234, 0.318, 19.811], [1.115, 5.181, 14.106], [6.965, 2.211, 17.203], [5.751, 7.424, 18.041], [0.523, 5.506, 21.598], [7.116, 0.027, 14.861], [5.172, 7.282, 16.036], [1.844, 0.521, 18.899], [0.522, 2.006, 21.599], [7.802, 0.294, 16.715], [9.731, 9.339, 17.86], [4.537, 3.746, 19.696], [0.855, 7.256, 23.409], [2.0, 9.005, 22.983], [9.911, 3.756, 21.885], [9.538, -0.006, 15.6], [8.544, 7.258, 23.359], [8.544, 0.256, 23.357], [9.512, 0.299, 19.921], [8.371, 9.088, 19.3], [4.662, 0.259, 21.881], [0.54, 0.26, 16.959], [5.773, 9.009, 21.594], [1.547, 2.106, 16.734], [8.495, 5.51, 21.399], [7.207, 7.278, 19.448], [3.826, 3.792, 15.216], [0.418, 7.417, 17.978], [4.106, 5.544, 15.608], [9.887, 2.521, 13.075], [0.286, 3.666, 17.782], [7.406, 7.333, 14.601], [6.89, 5.56, 17.415], [10.336, 6.991, 15.631], [2.863, 1.501, 13.213], [8.693, 4.68, 15.026], [1.805, 9.13, 17.284], [9.715, 4.61, 13.128], [1.465, 5.412, 16.902], [4.325, 5.352, 17.541], [5.635, -0.08, 13.796], [3.478, 9.006, 15.754], [9.419, 5.615, 17.734], [5.028, 5.982, 13.975], [8.799, 9.674, 13.564], [2.453, 6.822, 12.724]]}, "run_times": ["melt and quench of 2 cells with the learned potential PET-MAD, 64 runs (164 atoms): 2,820 to 4,438 s each on 4 vCPUs (AMD EPYC, Intel Xeon).", "r²SCAN relaxation in VASP, 128 runs (164 atoms): 998 to 4,667 s each on 16 vCPUs (AMD EPYC, Intel Xeon).", "HSE06 single point in VASP, 4 runs (164 atoms): 1,735 to 1,908 s each on 16 vCPUs (AMD EPYC, Intel Xeon)."]}